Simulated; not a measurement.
{"formula": "FeF2", "space_group": "P4_2/mnm", "property": "electric field gradients and quadrupole couplings", "method": {"name": "r²SCAN+U (U = 2.5 eV on Fe)", "program": "dft", "known_error": "In our tests on 74 crystals, none a known magnet or with a U, 83 quadrupole couplings lay typically 10% from the measured ones, but small ones can be far off, and in four salts with nearly degenerate d orbitals Fe's Mössbauer splittings were mostly 1.6 to 3 times too large."}, "notes": ["The gradients are for atoms at rest. Vzz is the tensor's principal value of largest size.", "The gradients are those of the magnetic state, whose order, uneven filling of the orbitals or slight distortion can give a site a gradient or an asymmetry that the structure's symmetry forbids. Where it makes a site's atoms differ, the largest is given.", "The remaining notes are on the crystal's structure and ground state.", "In our tests on five chlorides and bromides, the gap in r²SCAN with a U was up to 1.5 eV too narrow. We have tested no fluoride, whose gap may be several eV too narrow.", "r²SCAN+U can choose the wrong magnetic order, or give one to a crystal that really has none."], "caution": "The crystal's structure or ground state is in some doubt; see the notes after the results.", "structure": {"cell": {"a": 4.705, "c": 3.322}, "sites": [["Fe", "2a", 0, 0, 0], ["F", "4f", 0.3006, 0.3006, 0]], "relaxed_in": "r²SCAN+U (U = 2.5 eV on Fe)", "starting_structure": "a measured one from the Crystallography Open Database"}, "values": {"sites": {"Fe": {"Vzz_1e21_V_per_m2": 16.4, "asymmetry": 0.28}, "F": {"Vzz_1e21_V_per_m2": -6.01, "asymmetry": 0.51, "Vzz_axis": "at right angles to c"}}}, "ground_state": {"method": "r²SCAN+U", "program": "dft", "energy_above_hull_meV_per_atom": 0, "magnetic_order": "antiferromagnetic"}, "notes_on_the_results": {"notes": ["By Löwdin's projections, F's p orbital along the axis of Vzz holds 1.97 electrons, and the two across it 1.89 each on average. These counts move charge from anions to cations, so they compare only between sites with like neighbours, and to about 0.03 electron. In our tests an imbalance of under 0.2 electron followed the gradient poorly.", "The remaining notes are on the crystal's structure and ground state.", "Only estimates put some other structures of this formula higher, so one may still be lower. They rest partly on a stored DFT result in the DFT code's r²SCAN+U+rVV10, shifted by a fit to the scale of the DFT code's r²SCAN+U, and partly on a structure that a learned potential relaxed, and DFT didn't.", "The electrons with a U may settle in several states, and this is the lowest that a search found in this cell."]}, "run_times": {"this_property": ["r²SCAN+U single point with electric field gradients (6 atoms, 504 k-points, spin-polarised): 21 s on 4 vCPUs (AMD EPYC).", "r²SCAN+U single point (6 atoms, 504 k-points, spin-polarised): 21 s on 4 vCPUs (AMD EPYC).", "Together these used 2.8 vCPU-minutes."]}}